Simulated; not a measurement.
{"formula": "SiC", "space_group": "F-43m", "property": "point defect", "of": {"defect": "Ru on Si's site"}, "method": {"name": "HSE06 supercell at one k-point, with the atoms relaxed from where r²SCAN left them after a search in PBEsol, and corrected for its size, with r²SCAN's changes of energy in a larger supercell of 144 atoms", "program": "VASP 6.6.1, with our DFT code for the band gap and the permittivities, and pydefect 0.10.1 for the correction", "known_error": "Twelve levels of V to Ni in five semiconductors, none an oxide or halide, lay 0.2 eV too near the valence band on average and up to 0.75; those tests had no larger supercell, no relaxation in the hybrid and no 4d or 5d guest. This method failed a later check on impurities of many sorts, though it would have passed without the cases in Ge. It missed 11 of 52 measured levels, and we allowed at most a fifth. With each missed one put at a band edge, it was off by 17% of the gap on average, and a guess of mid-gap by 24%. That leaves out 54 more, which it hadn't settled or hadn't been run for. Of the 33 in hosts other than Ge it missed 2, and was off by 9%, against that guess's 24%."}, "notes": ["Each charge's spin was chosen at a k-point that splits degenerate levels, and in PBEsol unless another came close there, so a higher one may be the true one. Only the nearest neighbours are listed, so longer bonds may be left out.", "The remaining notes are on the crystal's structure and ground state.", "The gap in r²SCAN is typically 20 to 30% too narrow, by our tests."], "caution": "Some of these results are doubtful; see the notes after them.", "values": {"host_band_gap_eV": 2.23, "stable_charges": [2, 1, 0], "transition_levels": [{"charges": "+2/+1", "above_valence_band_eV": 0.03, "below_conduction_band_eV": 2.2}, {"charges": "+1/0", "above_valence_band_eV": 0.8, "below_conduction_band_eV": 1.43}], "capture_of_a_carrier": {"charge_before": 1, "captures": "electron", "zero_phonon_line_eV": 1.43, "relaxation_energy_eV": 0.24, "mean_phonon_energy_meV": 91, "huang_rhys_factor": 2.7, "classical_barrier_to_nonradiative_capture_eV": 1.46, "emission_peak_if_radiative_eV": 1.19, "emission_width_at_300_K_eV": 0.36}}, "structure": {"cell": {"a": 4.356}, "sites": [["Si", "4a", 0, 0, 0], ["C", "4c", 0.25, 0.25, 0.25]], "relaxed_in": "r²SCAN", "starting_structure": "a measured one from the Crystallography Open Database"}, "ground_state": {"method": "r²SCAN", "program": "our DFT code", "energy_above_hull_meV_per_atom": 0, "magnetic_order": "none"}, "notes_on_the_results": {"notes": ["Charges from +2 to −4 were calculated, in a supercell of 72 atoms whose images lie 9.7 Å apart. There, at one mean-value k-point, away from Γ, VASP relaxed 23 defect structures with PBEsol, and then, with r²SCAN, the best at each charge that the defect held. A relaxation stops, often at its first step in the second functional, once it is predicted to gain under 4 meV more in the first or 8 meV in the second, and that gain is counted. One that runs out of steps may have up to 50 meV left. The size correction (after Kumagai and Oba) uses a static permittivity of 9.8.", "VASP then relaxed the perfect cell and seven of the defect's structures in HSE06, on the same lattice. The perfect cell's atoms hardly moved. The valence-band top is the perfect cell's highest level, moved by r²SCAN's step from its k-point to the true top, and the gap of 2.2 eV is HSE06's by our DFT code.", "With r²SCAN, VASP also relaxed the states that are stable or nearly so in a larger supercell, of 144 atoms whose images lie 12.7 Å apart, and corrected them likewise. That changed their energies by −0.13 eV at +2, −0.02 eV at +1 and +0.02 eV at 0. HSE06 wasn't run in that cell, and its energies at those charges are given the same changes. A still larger cell might move a level by up to as much again, either way.", "As the Fermi level rises through the gap, the defect's charge goes from +2 to +1, then 0. (+2/+1) lies 0.03 eV above the valence-band top and 2.20 eV below the conduction-band bottom. (+1/0) lies 0.80 eV above the valence-band top and 1.43 eV below the conduction-band bottom. No negative state was found to be stable in the gap (though the crossing (0/−1) lies only 0.44 eV inside the conduction band).", "Counting from the valence-band top, the study from r²SCAN's energies, in the same gap, has (+2/+1) at 0.37 eV; (+1/0) at 1.04 eV.", "At a charge of 0, it has 4 C at 1.98 Å, where Si had 4 C at 1.89 Å. At a charge of +1, with one unpaired electron and 83% of the atoms' spin on one Ru, it has 4 C at 1.96 Å, where Si had 4 C at 1.89 Å. At a charge of +2, with two unpaired electrons and 75% of the atoms' spin on one Ru, it has 4 C at 1.93 Å, where Si had 4 C at 1.89 Å.", "The defect's own relaxation in HSE06 gained 0.02 eV at +2, 0.02 eV at +1, 0.01 eV at 0, 0.01 eV at −1, 0.01 eV at −2, 0.01 eV at −3 and 0.01 eV at −4.", "At a charge of +1 the defect can capture an electron from the conduction-band bottom, which frees 1.43 eV. The atoms then move, by 0.5 amu^½ Å in mass-weighted distance, and give 0.24 eV to phonons, so the emission peaks at 1.19 eV. Of that relaxation, 0.11 eV is the correction for the cell's size, mostly for the ions' polarisation beyond it. The motion and its forces are only those within the cell. By the forces that set off that motion, the phonons' mean energy is 91 meV, and so the Huang–Rhys factor is 2.7. That makes the band 0.35 eV wide at half its height in the cold, and 0.36 eV at 300 K. The two states' parabolas cross 1.5 eV up, which is the classical barrier to capture without light. Any error in HSE06's gap passes into these energies. Stiff modes rule the phonons' mean energy, so the Huang–Rhys factor is a lower bound. This isn't the light of a transition within Ru's own d or f shells, which wasn't calculated. In our one test, HSE06 put the emission of C in GaN 0.6 eV too low.", "Where Ru has a partly filled d or f shell, its levels are less sure, since its starting structures and spins come from semilocal functionals, and a hybrid too can misplace such a shell. That near the valence-band top, and at so high a charge, (+2/+1) may not lie in the gap at all, given the error of the correction for the cell's size.", "The functionals r²SCAN and HSE06 agree that this defect can turn positive (a donor level), and that it is stable at a charge of +2, +1 and 0. A level counts here however deep it is, and needn't dope the crystal. Of the levels that can be compared, (+2/+1) differs most: r²SCAN and HSE06 put it 17% and 1% of the way up their gaps, and differ by 16% of the gap. These results aren't independent: the hybrid starts from r²SCAN's structures and spins and tries no other charge, and r²SCAN takes HSE06's band edges. The defect wasn't calculated in DD-RSH-CAM.", "Across a series of dopants on Si's site in this crystal, r²SCAN, HSE06 and DD-RSH-CAM mostly agree on the trend of the levels that all three give as values. Among 16 dopants, 63 pairs of those levels have the same charges and lie at least 5% of the gap apart in some functional, and all three put 58 of these pairs in the same order. That leaves out any level that one of them doesn't settle, on which they may agree less. On whether a dopant can turn positive, negative, both or neither anywhere in the gap, they agree for 14 of the 20 whose stable charges all three give."]}, "run_times": {"this_property": ["Our DFT code, r²SCAN single point (2 atoms, 432 k-points): 3 s on 4 vCPUs (AMD EPYC).", "Our DFT code, HSE06 single point with band energies (2 atoms, 432 k-points, bands at 1 k-point): 4 s on 16 vCPUs (AMD EPYC).", "Our DFT code, r²SCAN single point with band energies (2 atoms, 10×10×10 k-mesh, bands at 4 k-points): 3 s on 4 vCPUs (AMD EPYC).", "Our DFT code, r²SCAN DFPT Γ-point phonons, permittivity and Born charges with their ground state (2 atoms, 432 k-points, further k-points of its own for the field's response): 5 s on 4 vCPUs (AMD EPYC).", "pydefect, finite-size charge corrections, 38 runs: 2 to 3 s each on 4 vCPUs (AMD EPYC), summing to 91 s.", "Its runs, timed or not, include those on the perfect crystal, and the semilocal search for the defect's structures."]}}